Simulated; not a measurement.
{"formula": "Ba2Au6InAl", "space_group": "C2/m", "property": "orbital make-up of the electronic states", "method": {"name": "r²SCAN, with Löwdin's projections of the states", "program": "our DFT code", "known_error": "In our tests on 61 crystals, our DFT code and VASP agreed within 0.05 eV on a centre and 1 point on a share nine times in ten, but another choice of orbitals often changes a share by 10 to 60% of itself, and typically moves a centre by 0.1 eV, or by 0.3 for an early metal's d and 0.7 for a metal's p."}, "notes": ["Our DFT code projects the states on free atoms' orbitals, made orthogonal by Löwdin's method, and our own script averages over energy, so counts and shares are approximate.", "A shell's centre is the mean energy of the middle 80% of its filled states, over all its element's atoms, and its marks are the means around their 10% and 90% points. Its count includes its share of the bonds, so a formally empty shell has one too.", "Energies are from the Fermi level, and states are counted down to −12 eV, or −17 for Ba 5p, In 5s, In 5p and Al 3p. A shell may have gaps between its marks, so its centre is a mean and needn't be a level. Weight in a distant band can pull a mark far out, and the centre too.", "Densities of states are of both spins, and are converged to about 5%, except beside narrow peaks and in dips. Those at the Fermi level are averaged over about 0.1 eV, so beside a steep edge they take in its tail.", "The rest of the states lies in shells that aren't named, such as most elements' outer s, or in no orbital, as between the atoms. Most metals' empty p shells aren't projected on, so their neighbours' counts and shares take in part of that weight.", "The empty d shell of Ba is projected on for the shares, and not for the counts.", "The d shell of Ba is wide enough to take in part of the neighbours' states, so its weight at the Fermi level can be too high.", "These states are calculated without spin–orbit coupling, which would split Au 5d, Ba 5p and In 5p."], "caution": "The crystal's structure or ground state is in some doubt; see the notes after the results.", "structure": {"cell": {"a": 12.381, "b": 6.471, "c": 8.219, "beta": 127.91}, "sites": [["Ba", "4i", 0.2548, 0, 0.8131], ["Au", "4i", 0.2541, 0, 0.3686], ["Au", "8j", 0.0357, 0.2489, 0.3001], ["In", "2a", 0, 0, 0], ["Al", "2d", 0, 0.5, 0.5]], "relaxed_in": "r²SCAN", "starting_structure": "a calculated one from the Alexandria database"}, "values": {"filled_shells": {"Ba 5p": {"electrons_per_atom": 6.0, "centre_eV": -14.16, "lower_mark_eV": -14.3, "upper_mark_eV": -14.1}, "Au 5d": {"electrons_per_atom": 9.7, "centre_eV": -4.62, "lower_mark_eV": -5.9, "upper_mark_eV": -3.5}, "In 5s": {"electrons_per_atom": 1.4, "centre_eV": -6.12, "lower_mark_eV": -8.5, "upper_mark_eV": -1.3}, "In 5p": {"electrons_per_atom": 2.7, "centre_eV": -3.0, "lower_mark_eV": -6.7, "upper_mark_eV": -0.4}, "Al 3p": {"electrons_per_atom": 2.7, "centre_eV": -3.45, "lower_mark_eV": -6.9, "upper_mark_eV": -0.5}}, "states_at_the_fermi_level_per_eV_per_atom": 0.36, "mean_states_per_eV_per_atom_in_ranges_from_the_fermi_level": {"−1.5 to 0 eV": 0.3, "−0.3 to 0 eV": 0.35, "0 to 0.3 eV": 0.34, "0 to 1.5 eV": 0.46}, "shares_at_the_fermi_level_percent": {"Ba 5d": 26, "In 5p": 17, "Al 3p": 15, "Au 5d": 10, "In 5s": 2, "the rest": 31}, "states_at_the_fermi_level_per_eV_per_atom_of_its_element": {"Ba 5d": 0.46, "Au 5d": 0.061, "In 5s": 0.055, "In 5p": 0.61, "Al 3p": 0.53}}, "ground_state": {"method": "r²SCAN", "program": "our DFT code", "energy_above_hull_meV_per_atom": 74, "magnetic_order": "none"}, "notes_on_the_results": {"notes": ["Within 1.5 eV of the Fermi level the density of states, per eV and atom and averaged over about 0.1 eV, is highest (0.58) at +1.30 eV. Within 1.5 eV of the Fermi level it is lowest (0.18) at −1.35 eV.", "The remaining notes are on the crystal's structure and ground state.", "Started from a learned potential's guess instead, DFT relaxes the crystal into another form, with space group R-3m and 25.64 Å³ per atom, which is 6 meV per atom lower, and which the energy above the hull doesn't count."]}, "run_times": {"this_property": ["Our DFT code, r²SCAN single point with density of states, 2 runs (10 atoms, 7×7×7 k-mesh, 12×12×12 k-mesh for the density of states): 58 to 65 s each on 16 vCPUs.", "Of these, the runs added for the analysis of the shells (methods run: r²SCAN) used 17 vCPU-minutes.", "Of these, the runs added for the analysis of the Fermi level (methods run: r²SCAN) used 15 vCPU-minutes.", "A calculation may also rest on runs that weren't added for it."]}}